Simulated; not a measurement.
{"material": "amorphous La₀.₈Y₀.₂O₁.₀₉N₀.₂₇ on InAs", "family": "amorphous insulators on silicon, germanium and other cubic channels", "design": {"channel": "InAs", "host": "La", "guest": "Y", "share": 0.2, "nitrogen": 0.2}, "what": "one cell of amorphous La₀.₈Y₀.₂O₁.₀₉N₀.₂₇", "formula": "La31Y8N11O42", "method": "Quenched from the melt with the learned potential PET-MAD, which also gave the vibrations, and relaxed with its cell in r²SCAN (our DFT code). The gap with vibrations is from one snapshot, so its difference from the gap at rest is noisy. A gap is at Γ. It passes over one filled level for every 20 anions, and up to as many empty ones that are spread over fewer than ten atoms. The optical permittivity is from r²SCAN in VASP.", "check_against_measurements": {"summary": "This method failed its check, against internal photoemission from one group on 12 channels and photoemission from seven groups on silicon. Between channels, a change in the insulator's conduction edge over the channel's valence edge was 0.68 eV off (root mean square), where 0.5 was allowed and predicting no change gives 0.70. A change of insulator was 0.69 eV off for electrons, against 0.64, and 0.87 for holes, against 0.92. Without silica, both were about twice as far off as predicting no change. Against internal photoemission, the conduction edges of insulators other than silica lay 0.5 eV too low on silicon, on average, and 0.5 eV too high on germanium. Barriers for holes were 0.7 eV too high on average, and Al₂O₃'s and HfO₂'s on silicon 0.9 to 2.3 eV too high. Nine of the alloy channels weren't compared, SiGe among them. The channel's gap, which the barrier for electrons subtracts, is unchecked, as are the density, the permittivity and the bonds.", "properties": {}}, "caveats": ["By our own rule, a cell is partly crystallised if its cations' strongest Bragg peak is over half a perfect crystal's. Glassy ones have 0.15 to 0.4 of it, and some lie between.", "The hybrid's gaps of these glasses can miss those of real films by about 2 eV either way. Silica's is 9.9 eV against a measured 8.9 (Afanas'ev and Stesmans, 2000)."], "quench_ps": 13.8, "partly_crystallised": false, "density_g_cm3": 5.723, "optical_permittivity_zz": 4.79, "gap_ev": {"r2scan": 2.091, "hse06": 2.831, "dielectric_dependent_pbe0": 3.27, "dielectric_dependent_pbe0_with_vibrations": 2.537}, "cations": {"La": {"anions_around": 5.548, "median_bond_angstrom": 2.445}, "Y": {"anions_around": 5.625, "median_bond_angstrom": 2.294}}, "largest_force_left_ev_angstrom": 0.117, "structure_from_learned_potential": {"lattice_angstrom": [[12.062, 0.0, 0.0], [0.0, 12.062, 0.0], [0.0, 0.0, 12.062]], "sites_fractional": [["La", 0.1975, 0.0183, 0.4969], ["O", 0.5837, 0.2111, 0.7537], ["O", 0.0442, 0.3939, 0.7543], ["La", 0.3597, 0.7027, 0.1211], ["Y", 0.5968, 0.6164, 0.6436], ["O", 0.7447, 0.6342, 0.5295], ["La", 0.504, 0.313, 0.89], ["O", 0.0473, 0.1477, 0.5394], ["O", 0.2197, 0.5819, 0.2299], ["N", 0.8229, 0.8784, 0.633], ["Y", 0.1317, 0.2759, 0.6351], ["La", 0.1943, 0.6799, 0.637], ["Y", 0.9216, 0.4775, 0.6426], ["O", 0.7968, 0.38, 0.755], ["La", 0.7597, 0.5202, 0.905], ["La", 0.171, 0.0947, 0.1816], ["N", 0.1283, 0.333, 0.007], ["La", 0.4071, 0.6212, 0.8535], ["La", 0.6839, 0.9573, 0.5248], ["O", 0.7495, 0.9001, 0.9355], ["O", 0.7125, 0.5595, 0.2768], ["La", 0.4045, 0.4232, 0.5828], ["O", 0.9956, 0.1581, 0.2742], ["O", 0.7784, 0.6737, 0.0509], ["O", 0.5728, 0.1429, 0.9793], ["O", 0.1754, 0.0377, 0.9859], ["O", 0.6383, 0.4004, 0.9968], ["La", 0.4483, 0.2268, 0.3277], ["La", 0.9014, 0.749, 0.4941], ["La", 0.1937, 0.8838, 0.8614], ["La", 0.8368, 0.775, 0.8037], ["Y", 0.1962, 0.1959, 0.9029], ["N", 0.8546, 0.1663, 0.0174], ["O", 0.5433, 0.7094, 0.203], ["La", 0.9661, 0.3003, 0.1275], ["O", 0.4988, 0.4729, 0.7458], ["O", 0.4232, 0.4306, 0.2745], ["La", 0.1335, 0.8128, 0.2862], ["La", 0.7196, 0.247, 0.6243], ["La", 0.8846, 0.575, 0.1929], ["O", 0.5441, 0.2786, 0.5146], ["O", 0.8018, 0.1148, 0.4629], ["N", 0.264, 0.5483, 0.5111], ["La", 0.6612, 0.0461, 0.84], ["O", 0.6176, 0.304, 0.2471], ["O", 0.303, 0.2331, 0.2036], ["N", 0.4038, 0.525, 0.0358], ["O", 0.9904, 0.6748, 0.3212], ["O", 0.7789, 0.9687, 0.1598], ["La", 0.93, 0.9829, 0.0117], ["La", 0.9132, 0.2579, 0.8537], ["Y", 0.9425, 0.2612, 0.4233], ["O", 0.2913, 0.2555, 0.5532], ["O", 0.2144, 0.6215, 0.816], ["N", 0.3973, 0.0185, 0.4999], ["O", 0.8197, 0.1249, 0.7435], ["O", 0.556, 0.9782, 0.6885], ["La", 0.4314, 0.1499, 0.6398], ["La", 0.6796, 0.8188, 0.0957], ["La", 0.8952, 0.9934, 0.3152], ["La", 0.967, 0.01, 0.675], ["Y", 0.4249, 0.8696, 0.6183], ["O", 0.3296, 0.7773, 0.3001], ["N", 0.9968, 0.8929, 0.8407], ["N", 0.9496, 0.4095, 0.2891], ["O", 0.6641, 0.6584, 0.808], ["O", 0.9168, 0.4661, 0.021], ["N", 0.5354, 0.5391, 0.4803], ["O", 0.7608, 0.8393, 0.3787], ["O", 0.4299, 0.6956, 0.6729], ["O", 0.0226, 0.615, 0.5631], ["La", 0.6744, 0.15, 0.1346], ["La", 0.0745, 0.507, 0.9004], ["La", 0.6716, 0.419, 0.4045], ["Y", 0.4238, 0.9343, 0.3398], ["N", 0.2416, 0.9855, 0.312], ["O", 0.9194, 0.5901, 0.7987], ["O", 0.5291, 0.0639, 0.2569], ["O", 0.04, 0.3798, 0.5235], ["N", 0.238, 0.8848, 0.6628], ["O", 0.0709, 0.1625, 0.7781], ["La", 0.272, 0.4137, 0.1406], ["La", 0.567, 0.4845, 0.1506], ["O", 0.3473, 0.7842, 0.9541], ["La", 0.0915, 0.5155, 0.3947], ["O", 0.5332, 0.8197, 0.4679], ["La", 0.3798, 0.6022, 0.3726], ["Y", 0.641, 0.6987, 0.3808], ["O", 0.3384, 0.2389, 0.8018], ["O", 0.035, 0.8948, 0.4359], ["O", 0.0283, 0.931, 0.1777], ["O", 0.8169, 0.3704, 0.5199]]}, "structure_after_r2scan": {"lattice_angstrom": [[11.775, -0.442, 0.003], [-0.442, 11.79, 0.366], [0.003, 0.366, 12.241]], "sites_fractional": [["La", 0.1761, 0.098, 0.4208], ["O", 0.5243, 0.1829, 0.7608], ["O", 0.0661, 0.385, 0.7644], ["La", 0.3671, 0.731, 0.1046], ["Y", 0.605, 0.686, 0.5944], ["O", 0.7518, 0.6643, 0.4774], ["La", 0.4634, 0.2653, 0.9061], ["O", 0.0598, 0.1659, 0.5633], ["O", 0.2337, 0.6062, 0.2432], ["N", 0.8207, 0.8785, 0.63], ["Y", 0.1723, 0.3259, 0.6086], ["La", 0.2103, 0.6505, 0.637], ["Y", 0.9268, 0.4664, 0.6572], ["O", 0.7906, 0.3639, 0.7669], ["La", 0.708, 0.4961, 0.8714], ["La", 0.2454, 0.0643, 0.1173], ["N", 0.1498, 0.3427, 0.0132], ["La", 0.4368, 0.6311, 0.8476], ["La", 0.6872, 0.975, 0.5227], ["O", 0.754, 0.8847, 0.9165], ["O", 0.7035, 0.5846, 0.2581], ["La", 0.4419, 0.4026, 0.6251], ["O", 0.0022, 0.1662, 0.3214], ["O", 0.7211, 0.5995, 0.0274], ["O", 0.5505, 0.1037, 0.9851], ["O", 0.2556, 0.084, 0.9289], ["O", 0.6254, 0.3433, 0.0056], ["La", 0.4525, 0.2269, 0.3584], ["La", 0.9198, 0.7805, 0.4935], ["La", 0.2037, 0.8841, 0.8465], ["La", 0.844, 0.7643, 0.792], ["Y", 0.1602, 0.2333, 0.8733], ["N", 0.8545, 0.143, 0.0923], ["O", 0.527, 0.7664, 0.2172], ["La", 0.9935, 0.2925, 0.1571], ["O", 0.509, 0.4436, 0.8059], ["O", 0.4264, 0.4358, 0.2895], ["La", 0.1584, 0.8084, 0.2988], ["La", 0.6936, 0.2403, 0.651], ["La", 0.8791, 0.5759, 0.1736], ["O", 0.5536, 0.2828, 0.5187], ["O", 0.8113, 0.1342, 0.5446], ["N", 0.2722, 0.4956, 0.5499], ["La", 0.5961, 0.994, 0.8421], ["O", 0.6272, 0.3202, 0.2603], ["O", 0.2787, 0.2101, 0.2421], ["N", 0.4081, 0.5405, 0.0503], ["O", 0.9833, 0.6866, 0.3094], ["O", 0.797, 0.8333, 0.1672], ["La", 0.9299, 0.9691, 0.9906], ["La", 0.8544, 0.2438, 0.9098], ["Y", 0.9276, 0.2631, 0.4509], ["O", 0.298, 0.24, 0.5123], ["O", 0.2275, 0.6601, 0.8391], ["N", 0.3681, 0.0196, 0.4393], ["O", 0.7688, 0.1111, 0.7902], ["O", 0.5346, 0.9721, 0.6532], ["La", 0.3731, 0.1109, 0.6458], ["La", 0.6579, 0.7738, 0.0503], ["La", 0.9124, 0.9926, 0.2592], ["La", 0.9402, 0.0461, 0.6916], ["Y", 0.3871, 0.8676, 0.5628], ["O", 0.2674, 0.7453, 0.4598], ["N", 0.0045, 0.8889, 0.8389], ["N", 0.9467, 0.4231, 0.2911], ["O", 0.6495, 0.6601, 0.7717], ["O", 0.9211, 0.4416, 0.0311], ["N", 0.5381, 0.5376, 0.5107], ["O", 0.7886, 0.8985, 0.386], ["O", 0.4214, 0.6987, 0.6586], ["O", 0.0184, 0.6239, 0.5683], ["La", 0.6574, 0.1761, 0.1341], ["La", 0.072, 0.508, 0.9094], ["La", 0.6795, 0.4526, 0.4164], ["Y", 0.4554, 0.9261, 0.3096], ["N", 0.3099, 0.8941, 0.1915], ["O", 0.911, 0.5761, 0.8012], ["O", 0.5569, 0.0769, 0.2724], ["O", 0.0299, 0.3939, 0.5265], ["N", 0.2631, 0.9339, 0.6806], ["O", 0.9965, 0.1366, 0.8632], ["La", 0.2775, 0.4264, 0.161], ["La", 0.5757, 0.4735, 0.1438], ["O", 0.4793, 0.8002, 0.9442], ["La", 0.0755, 0.5346, 0.3929], ["O", 0.5482, 0.8152, 0.4512], ["La", 0.3855, 0.5934, 0.4023], ["Y", 0.6855, 0.7536, 0.3253], ["O", 0.2926, 0.2713, 0.7461], ["O", 0.051, 0.9268, 0.396], ["O", 0.0669, 0.9612, 0.1414], ["O", 0.8054, 0.379, 0.5388]]}, "run_times": ["r²SCAN and HSE06 on the channel's crystal in our DFT code (8 atoms): 52 s on 16 vCPUs (AMD EPYC).", "melt, quench and vibrations of the glass with PET-MAD, 6 runs (92 atoms): 670 to 2,050 s each on 4 vCPUs (AMD EPYC, Intel Xeon).", "r²SCAN relaxation of the glass in our DFT code, 6 runs (92 atoms): 387 to 1,083 s each on 16 vCPUs (AMD EPYC, Intel Xeon).", "levels of the glass in our DFT code, once with HSE06 and twice with dielectric-dependent PBE0, 6 runs (92 atoms): 293 to 588 s each on 16 vCPUs (AMD EPYC, Intel Xeon).", "melt and quench of the insulator on the channel with PET-MAD, 10 runs (241 atoms): 546 to 1,557 s each on 16 vCPUs (AMD EPYC, Intel Xeon).", "r²SCAN relaxation of the stack in our DFT code, 10 runs (241 atoms): 562 to 1,606 s each on 16 vCPUs (AMD EPYC, Intel Xeon)."]}